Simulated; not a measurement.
{"formula": "Ag2Au3Sn2", "space_group": "P-1", "property": "Bader charges", "method": {"name": "r²SCAN, with Bader's analysis of the density", "program": "our DFT code", "known_error": "In our tests on over 100 crystals, our DFT code's and VASP's mean charges of an element differed by 0.01 e in the median, and by about 0.3 e at most, in perchlorates, where our DFT code's match a calculation with all the electrons."}, "notes": ["A Bader charge is not an oxidation state: in a salt it's usually smaller, and in an alloy it also counts how the atoms share the space.", "Our own script averages the atoms' charges, and gives any maximum of the density on a bond between two like atoms of a non-metal or metalloid to those atoms.", "Electrons between the atoms, as in an electride, count as an atom's unless the density has a maximum there.", "The values leave out spin–orbit coupling."], "values": {"mean_charges_e": {"Ag": 0.02, "Au": -0.43, "Sn": 0.62}, "mean_basin_volumes_Å3": {"Ag": 18.7, "Au": 21.1, "Sn": 19.9}}, "structure": {"cell": {"a": 4.371, "b": 4.907, "c": 7.139, "alpha": 82.78, "beta": 80.75, "gamma": 68.81}, "sites": [["Ag", "2i", 0.164, 0.7062, 0.4422], ["Au", "1a", 0, 0, 0], ["Au", "2i", 0.26, 0.4388, 0.833], ["Sn", "2i", 0.3923, 0.1595, 0.2474]], "relaxed_in": "r²SCAN", "starting_structure": "a calculated one from the Alexandria database"}, "ground_state": {"method": "r²SCAN", "program": "our DFT code", "energy_above_hull_meV_per_atom": 104, "magnetic_order": "none"}, "run_times": {"this_property": ["Our DFT code, r²SCAN single point with Bader charges (7 atoms, 600 k-points): 12 s on 16 vCPUs (AMD EPYC)."]}}